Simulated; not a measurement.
{"fragment": "HCOO", "formula": "CHO2", "covered_by": "(CH3)3CN*, 3 in the cell, or 1.7 a nm²", "face": "Mo(110)", "about": "Part of a network of reactions for the thermal atomic layer deposition of Mo on itself. The slab was cut from the crystal at rev-vdW-DF2's lattice (a = 3.149 Å), and is 6.7 Å thick, with its lowest 50% of atoms held. In rev-vdW-DF2's tests of this slab with Cl, CO and an adatom, a finer k-mesh than the energies' moved an energy of adsorption by up to 0.03 eV (1.5%), a wider cell (where the site was the same) by 0.02 eV (0.8%), and more held layers by 0.02 eV (0.9%), where the percentages are of those energies' mean size. ", "method": "Plane-wave PAW DFT in our DFT code. rev-vdW-DF2 made the structures and vibrations, from starts that learned potentials proposed, and r²SCAN+rVV10, optB88-vdW and RPBE are single points on those structures. optB88-vdW is close kin to rev-vdW-DF2, so their agreement shows little. RPBE has no dispersion, so it binds large fragments too weakly, to the slab and to each other. A star marks what is adsorbed. Energies are electronic, with no zero-point energy unless they say so. PET-MAD ran with D3 dispersion. The slab is Mo100, with its lowest 50 atoms held, in a cell of 1.75 nm² by 25 Å, with a dipole correction. Its k-mesh is 2×2 shifted for structures and 3×3 for energies, which are extrapolated from a Gaussian smearing of 0.2 eV. Each energy had a search for lower electronic states. rev-vdW-DF2's also tested for a magnet, and the other methods have spin only where it found one. In a bond or a structure the slab's atoms are marked (s) and the layer's (l), and z is from the slab's highest atom under the layer alone. Atoms count as bonded within 1.22 times the sum of their covalent radii plus 0.1 Å, and hollows of different stacking aren't told apart. Wavenumbers are with the slab held still, so by the reduced mass the stretch of a bond to one of its atoms is too low, by up to about half where that atom is much the lighter. The layer is held still too, so the stretch of a heavy atom's bond to one of its light atoms can be several times too low. The layer's copies are spectators, and whatever the equation names is added to them. Every structure has that same count, which stay whole on the slab but are arranged anew, and its energy is taken against the layer alone, as its own search arranged it, which needn't be the lowest way. What is added can squeeze the spectators into the rest of a small cell, which can cost more than on a wide face at this coverage. Only a metal atom that is added, bare or in a complex, may bond to spectators, and not if one of its ligands is their like. Any other bond to one counts as another species, and so as another step. Whether such a layer would form, or last at a process's temperature, isn't tested here.", "the_layer_alone_in_rev-vdW-DF2": {"copies_by_their_bonds": {"N to 3 Mo": 3}}, "known_errors": ["Against 9 binding energies of H, O and small molecules on Ru, Rh and Ir, derived from measurements, the mean absolute error was 0.33 eV (29% of the mean size) in rev-vdW-DF2, 0.49 (43%) in r²SCAN+rVV10, 0.33 (29%) in optB88-vdW and 0.29 (25%) in RPBE. In rev-vdW-DF2, all of them were too strong. RPBE's error is mostly that of NH₃ and two alkanes, which it binds too weakly or not at all. In rev-vdW-DF2, 7 differences between them of over 0.2 eV (0.61 on average) were 25% off, and 100% had the right sign. So rev-vdW-DF2 missed our pass mark (0.2 eV and 25%, with differences under 50% off and 85% right in sign). Trends between faces are barely tested. No measured case had a halogen, a precursor or a large ligand, or was on Mo or a compound.", "That check is of clean faces. Among spectators only two values were checked, water's binding among O on Ru and CO's barrier to burning among O on Rh (with 0.44 of a layer, against the measured 0.5), and the mean absolute error was 0.18 eV (20% of the mean size) in rev-vdW-DF2, 0.33 (37%) in r²SCAN+rVV10, 0.18 (21%) in optB88-vdW and 0.27 (30%) in RPBE. These are too few for a pass.", "A lower arrangement may exist. A fragment that is no step's reactant has seldom had such a start.", "Of 161 random states and tops on covered faces, a search twice as long from another seed found one lower by over 0.1 eV for 29 (18%), by 1.12 eV at most, and only a higher one for 25. It found one for 1 of the 2 that had none.", "In 14 random cases with no spin in the narrower cells, VASP's r²SCAN+rVV10 gave the saddles' heights over their two ends within 0.008 eV of this program's on average (1.0% of their mean size), and 0.04 eV at worst."], "search": "The learned potential PET-MAD relaxed 73 starts, and then 32 changes to the lowest. Another learned potential relaxed the lowest again. DFT relaxed 4 of the proposed structures.", "reaction": "2 H2O(g) + CH4(g) → HCOO* + 3.5 H2(g)", "its_energy_eV": {"covered": {"rev-vdW-DF2": -0.28, "r²SCAN+rVV10": -0.24, "optB88-vdW": -0.39, "RPBE": 0.88, "range": "1.27 eV, 284% of their mean size (0.15 eV without RPBE)", "signs": "differ, but only by RPBE's"}, "clean": {"rev-vdW-DF2": -0.16, "r²SCAN+rVV10": -0.11, "optB88-vdW": -0.26, "RPBE": 0.98}}, "rise_from_the_clean_face_eV": {"rev-vdW-DF2": -0.12, "r²SCAN+rVV10": -0.14, "optB88-vdW": -0.13, "RPBE": -0.1, "range": "0.04 eV, 33% of their mean size (0.02 eV without RPBE)", "signs": "agree"}, "in_rev-vdW-DF2": {"bonded": "O to 2 Mo (×2); C to 2 Mo", "bonded_on_the_clean_face": "O to 2 Mo (×2); C to 2 Mo", "bonds_to_the_slab_Å": {"O1–Mo(s)": [2.15, 2.18], "C2–Mo(s)": [2.23, 2.65], "O4–Mo(s)": [2.15, 2.17]}, "own_bonds_Å": {"O1–C2": 1.37, "C2–H3": 1.1, "C2–O4": 1.38}, "bader_charge_e": -1.32, "bader_charges_e": {"O1": -1.11, "C2": 0.83, "H3": 0.06, "O4": -1.11}, "work_function_eV": {"the_layer_alone": 3.92, "with_it": 3.85}, "wavenumbers_cm-1": "135 219 248 349 373 463 587 805 1032 1073 1278 3001", "to_the_nearest_spectators_Å": ["O4–H(l) 3.32", "O1–H(l) 3.55", "O4–H(l) 3.67"], "structure_Å": "O1 0.00 0.00 1.62; C2 1.01 -0.90 1.86; H3 1.55 -0.72 2.80; O4 0.72 -2.23 1.64; Mo(s) -1.46 0.22 0.02; Mo(s) 1.35 0.25 -0.02; Mo(s) 2.14 -2.44 0.03; Mo(s) -0.63 -2.50 -0.04; H(l) 2.94 -4.33 2.95; H(l) -3.24 -0.81 2.84; H(l) -1.83 -4.57 2.85"}, "notes": ["Some of the clean face's values are from a cell of another width."], "run_times": ["a search for a fragment's layers with the learned potential PET-MAD (226 atoms): 4,236 s on 16 vCPUs (AMD EPYC).", "anneals by molecular dynamics, and relaxations with a learned potential, and not DFT (142 atoms): 165 s on one shared H100.", "relaxations with a learned potential, and not DFT, 2 runs (142 to 146 atoms): 2 s each on one shared H100.", "rev-vdW-DF2 relaxation of a slab in our DFT code, 8 runs (142 to 146 atoms): 279 to 1,777 s each on 16 vCPUs (AMD EPYC, Intel Xeon).", "rev-vdW-DF2 single point on a slab in our DFT code, with a search for lower electronic states, 2 runs (142 atoms): 83 to 881 s each on 16 vCPUs (AMD EPYC).", "a search for a fragment's poses with the learned potential PET-MAD (104 atoms): 694 s on 16 vCPUs (Intel Xeon).", "a search for a fragment's poses among spectators with the learned potential PET-MAD (146 atoms): 644 s on 16 vCPUs (Intel Xeon).", "r²SCAN+rVV10 single point on a slab in our DFT code, with a search for lower electronic states, 2 runs (142 to 146 atoms): 296 to 1,054 s each on 16 vCPUs (AMD EPYC, Intel Xeon).", "optB88-vdW single point on a slab in our DFT code, with a search for lower electronic states, 2 runs (142 to 146 atoms): 107 to 139 s each on 16 vCPUs (AMD EPYC).", "RPBE single point on a slab in our DFT code, with a search for lower electronic states, 2 runs (142 to 146 atoms): 97 to 115 s each on 16 vCPUs (AMD EPYC).", "a run of our DFT code that needed more memory (146 atoms): 405 s on 16 vCPUs (AMD EPYC).", "rev-vdW-DF2 single point on a slab in our DFT code, with a search for lower electronic states (146 atoms): 410 s on 32 vCPUs (Intel Xeon).", "rev-vdW-DF2 force constants of an adsorbate by finite differences in our DFT code (146 atoms): 947 s on 16 vCPUs (AMD EPYC)."]}